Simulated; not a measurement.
{"reaction": "Ti(C5Me5)I3 → Ti(C5Me5)I2 + I", "what": "Loss of I from triiodo(pentamethylcyclopentadienyl)titanium as a radical, in the gas", "ligands": {"C5Me5": "pentamethylcyclopentadienyl"}, "about": "Each species is calculated as one uncharged molecule in vacuum, in its lowest form found, whatever its form in a real solid, liquid or vapour. Molecules are chosen to fill series, and some have never been made.", "series": ["Loss of X from Ti(C5Me5)X3 as a radical, in the gas", "Loss of I from TiI3Z as a radical, in the gas"], "method": {"program": "The DFT code, in Gaussian basis sets, with all electrons and scalar relativity (X2C).", "structures": "Shapes, conformers and spins were searched with the learned potential OrbMol-v2. The lowest few of each spin were then relaxed in PBE0-D3(BJ), which also gave the harmonic vibrations. That used x2c-TZVPPall on C and H, and the energies' basis on other atoms.", "energies": "Single points on those structures, each with a search for lower electronic states, in x2c-TZVPPall (quadruple zeta from K on) with added diffuse functions, and with no counterpoise correction. Open shells are unrestricted, and so is a singlet where that lowers it. Each species has the spin that is lowest in ωB97M-V, which is the main method. ωB97M(2) is a double hybrid. Its second-order term can fail badly for a partly filled d shell, above all in the first row.", "thermal_terms": "An ideal gas at 1 bar, of rigid rotors with PBE0-D3(BJ)'s unscaled harmonic vibrations. The entropy of modes under about 100 cm⁻¹ is damped by Grimme's formula. Only one conformer counts, so entropies and free energies of floppy molecules are rough. All the methods share these terms, and the spin–orbit shift.", "charges_and_bond_orders": "Intrinsic charges and spin populations come from the DFT code's own form of intrinsic atomic orbitals, and bond orders are Wiberg–Mayer indices in similar orbitals.", "spin_orbit_coupling": "Its shift is that of self-consistent two-component PBE0, in a triple-zeta basis with spin–orbit core potentials on heavy atoms. A light degenerate radical has its first-order lowering instead, and a free F, Cl or Br atom has its hydride's shift plus that lowering (an atom's from the DFT code's built-in PBE atom)."}, "check_against_measurements": "On 30 measured transition metals' bond enthalpies (nearly all to F, Cl or methyl, and none of them to Zr or Hf), ωB97M-V is off by a mean of 18 kJ/mol (4.8%), and passes the marks that were set beforehand. Its changes between like molecules are 23% off, and 47 of the 49 clear ones have the right sign. The other methods' mean errors are PBE0-D3(BJ) 3.7%, r²SCAN-D4 6.2%, ωB97M(2) 5.3%, CCSD(T) 3.8% on 25. CCSD(T)'s leaves out 1 case with a free Cu atom or opposed spins, withheld by a rule made after this check showed that such values can be far off.", "check_of_the_search": "Of 139 random reactions that were searched again, with 2.5 times the effort and other random starts, 0 of 263 species and 2 of 32 saddles came out over 4 kJ/mol lower. The largest fall in a barrier was 41 kJ/mol (13%). The reaction enthalpies moved by a mean of 0.1 kJ/mol (0.04%). That leaves out 1 whose repeat hadn't ended.", "doubts": ["Some of these results are doubtful; see the notes after them."], "products_less_reactants": {"enthalpy_at_298_K_kJ_per_mol": {"ωB97M-V": 189.3, "PBE0-D3(BJ)": 219.6, "r²SCAN-D4": 239.0, "ωB97M(2)": 252.9}, "agreement": "The 4 values agree on its sign. They span 64 kJ/mol, or 34% of ωB97M-V's.", "its_parts_kJ_per_mol": {"ωB97M-V electronic energy": 221.6, "spin–orbit shift": -30.0, "PBE0-D3(BJ) zero-point energy": -4.4, "heating to 298 K": 2.0}, "PBE0-D3(BJ)_entropy_at_298_K_J_per_mol_K": 156, "ωB97M-V_Gibbs_energy_at_1_bar_kJ_per_mol": {"298 K": 143, "500 K": 111, "700 K": 80}, "D3(BJ)_dispersion's_part_of_PBE0's_value_kJ_per_mol": 25.8}, "the_broken_bond_in_PBE0-D3(BJ)": {"ligand": "I", "distances_Å": {"Ti–I": 2.602}, "bond_order": 0.99, "relaxed_force_constant_N_per_m": 135, "ligand's_intrinsic_charge_e": -0.31, "ligand's_Bader_charge_e": -0.5, "electronic_energy_to_part_the_unrelaxed_fragments_kJ_per_mol": 292, "their_relaxation_afterwards_kJ_per_mol": {"the rest": -40, "the ligand": 0}}, "ceilings_on_the_rate": {"method": "A rough ceiling, as no path was searched: the equilibrium constant, times the rate at which the two products would rejoin if every collision of hard spheres 5 Å across did so, and at most kT/h. A barrier to rejoining, a change of spin or the need to line up makes the real rate lower, perhaps by powers of ten. It's the forward rate alone, in the high-pressure limit, so a small molecule at a reactor's pressure can be far slower, and a surface far faster. The rates aren't checked against measurements, and an error of 10 kJ/mol changes one 8-fold at 300 °C. The methods share their entropies, whose error can be tenfold too, and isn't in the spread.", "200 °C": {"log10_of_the_rate_per_s": {"ωB97M-V": -3.1, "PBE0-D3(BJ)": -6.5, "r²SCAN-D4": -8.6, "ωB97M(2)": -10.2}, "spread_across_methods_in_powers_of_ten": 7.0, "in_ωB97M-V": {"set_by": "the products' parting", "ΔH_kJ_per_mol": 189, "log10_of_the_prefactor_of_exp(−ΔH/RT)_per_s": 17.7}}, "300 °C": {"log10_of_the_rate_per_s": {"ωB97M-V": 0.5, "PBE0-D3(BJ)": -2.3, "r²SCAN-D4": -4.1, "ωB97M(2)": -5.3}, "spread_across_methods_in_powers_of_ten": 5.8, "in_ωB97M-V": {"set_by": "the products' parting", "ΔH_kJ_per_mol": 188, "log10_of_the_prefactor_of_exp(−ΔH/RT)_per_s": 17.6}}, "400 °C": {"log10_of_the_rate_per_s": {"ωB97M-V": 3.0, "PBE0-D3(BJ)": 0.6, "r²SCAN-D4": -0.9, "ωB97M(2)": -2.0}, "spread_across_methods_in_powers_of_ten": 4.9, "in_ωB97M-V": {"set_by": "the products' parting", "ΔH_kJ_per_mol": 188, "log10_of_the_prefactor_of_exp(−ΔH/RT)_per_s": 17.6}}}, "species": [{"species": "Ti(C5Me5)I3", "name": "triiodo(pentamethylcyclopentadienyl)titanium", "formula": "C10H15I3Ti", "spin": "singlet", "starts_relaxed": {"by the learned potential": 24, "by DFT, until clearly higher": 1}, "in_PBE0-D3(BJ)": {"bonds_to_the_centre": [{"ligand": "C5Me5", "count": 1, "binds": "by 5 of its 5 possible donor atoms", "distances_Å": {"Ti–C": [2.338, 2.341, 2.351, 2.353, 2.356]}, "sum_of_those_bonds'_orders": 1.39, "ligand's_intrinsic_charge_e": -0.04}, {"ligand": "I", "count": 3, "distances_Å": {"Ti–I": 2.602}, "bond_order": 0.99, "relaxed_force_constant_N_per_m": 135, "ligand's_intrinsic_charge_e": -0.31}], "angles_degrees": {"C5Me5–Ti–I": [116], "I–Ti–I": [102]}, "centre's_charge_e": {"intrinsic": 0.96, "Bader": 1.73}, "dipole_moment_D": 6.03, "highest_filled_level_eV": -6.78, "orbital_gap_eV": 3.99, "zero_point_energy_kJ_per_mol": 593.8, "entropy_at_298_K_J_per_mol_K": 607, "strongest_harmonic_infrared_bands_[cm⁻¹,km/mol]": [[315, 57], [444, 48], [1409, 40], [1484, 53], [3046, 100]], "atoms_Å": "Ti 0.000 0.000 0.000; C -0.245 3.332 0.570; C -0.195 2.282 -0.484; C -1.303 1.628 -1.086; C -2.745 1.909 -0.846; C -0.806 0.748 -2.081; C -1.650 -0.006 -3.045; C 0.610 0.852 -2.090; C 1.548 0.132 -2.995; C 0.984 1.822 -1.124; C 2.342 2.403 -0.955; H -0.172 4.325 0.118; H 0.581 3.227 1.274; H -1.172 3.283 1.138; H -2.908 2.390 0.116; H -3.343 0.999 -0.867; H -3.122 2.574 -1.630; H -1.097 -0.810 -3.526; H -2.008 0.675 -3.823; H -2.522 -0.448 -2.563; H 1.109 -0.790 -3.370; H 1.809 0.760 -3.852; H 2.473 -0.127 -2.479; H 2.451 3.258 -1.631; H 3.125 1.684 -1.193; H 2.512 2.754 0.061; I -1.641 0.149 2.013; I 2.291 -0.239 1.203; I -0.390 -2.423 -0.862"}}, {"species": "Ti(C5Me5)I2", "name": "diiodo(pentamethylcyclopentadienyl)titanium", "formula": "C10H15I2Ti", "spin": "doublet", "⟨S²⟩_in_ωB97M-V": 0.756, "starts_relaxed": {"by the learned potential": 24, "by DFT, until clearly higher": 1}, "in_PBE0-D3(BJ)": {"bonds_to_the_centre": [{"ligand": "C5Me5", "count": 1, "binds": "by 5 of its 5 possible donor atoms", "distances_Å": {"Ti–C": [2.306, 2.306, 2.308, 2.338, 2.338]}, "sum_of_those_bonds'_orders": 1.33, "ligand's_intrinsic_charge_e": -0.18}, {"ligand": "I", "count": 2, "distances_Å": {"Ti–I": 2.614}, "bond_order": 0.9, "relaxed_force_constant_N_per_m": 135, "ligand's_intrinsic_charge_e": -0.42}], "angles_degrees": {"C5Me5–Ti–I": [122, 125], "I–Ti–I": [113]}, "centre's_charge_e": {"intrinsic": 1.02, "Bader": 1.58}, "centre's_intrinsic_spin_population": 1.09, "dipole_moment_D": 5.34, "highest_filled_level_eV": -6.28, "orbital_gap_eV": 3.96, "zero_point_energy_kJ_per_mol": 589.4, "entropy_at_298_K_J_per_mol_K": 582, "strongest_harmonic_infrared_bands_[cm⁻¹,km/mol]": [[321, 48], [455, 59], [1042, 38], [1541, 28], [3045, 122]], "atoms_Å": "Ti 0.000 0.000 0.000; C 1.924 0.479 -2.764; C 0.747 0.968 -1.992; C 0.761 1.975 -0.993; C 1.956 2.731 -0.524; C -0.571 2.168 -0.543; C -1.022 3.159 0.475; C -1.414 1.295 -1.285; C -2.903 1.273 -1.242; C -0.593 0.535 -2.163; C -1.072 -0.483 -3.142; H 2.029 1.046 -3.693; H 1.824 -0.573 -3.031; H 2.848 0.586 -2.197; H 2.869 2.148 -0.638; H 1.873 3.008 0.527; H 2.069 3.654 -1.100; H -1.894 2.802 1.022; H -1.295 4.106 0.000; H -0.238 3.373 1.202; H -3.283 1.538 -0.257; H -3.305 1.991 -1.964; H -3.300 0.290 -1.491; H -1.351 -0.009 -4.088; H -1.948 -1.015 -2.771; H -0.302 -1.222 -3.363; I -1.969 -1.176 1.254; I 2.352 -0.837 0.790"}}, {"species": "I", "name": "iodine atom", "formula": "I", "smiles": "[I]", "spin": "doublet", "⟨S²⟩_in_ωB97M-V": 0.753}], "notes_on_the_results": {"doubts": ["Without the double hybrid the functionals' values of the reaction energy still span 50 kJ/mol, and no CCSD(T) decides between them."]}, "run_times": ["search over shapes, conformers and spins, with the learned potential OrbMol-v2, 2 runs (28 to 29 atoms): 158 to 206 s each on 4 vCPUs (AMD EPYC).", "PBE0-D3(BJ) relaxations and vibrations, in the DFT code, 2 runs (28 to 29 atoms): 511 to 1,561 s each on 16 vCPUs (AMD EPYC).", "single points in four functionals, with PBE0's charges and bond orders, in the DFT code, 2 runs (28 to 29 atoms): 432 to 661 s each on 16 vCPUs (AMD EPYC).", "PBE0-D3(BJ) relaxations and vibrations, in the DFT code (1 atoms): 6 s on 4 vCPUs (AMD EPYC).", "single points in four functionals, with PBE0's charges and bond orders, in the DFT code (1 atoms): 7 s on 4 vCPUs (AMD EPYC).", "PBE0 single points without and with spin–orbit coupling, in the DFT code, 2 runs (28 to 29 atoms): 43 to 283 s each on 16 vCPUs (AMD EPYC).", "PBE0 single points without and with spin–orbit coupling, in the DFT code (1 atoms): 4 s on 4 vCPUs (AMD EPYC).", "PBE0-D3(BJ) single points of the two unrelaxed fragments, in the DFT code (28 atoms): 43 s on 16 vCPUs (AMD EPYC)."]}